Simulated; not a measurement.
{"formula": "ScPO4", "space_group": "I4_1/amd", "property": "the electronic and static permittivities, Born charges and optical vibrations at Γ", "method": {"name": "the dielectric response, starting from the crystal as relaxed in revPBE", "program": "our DFT code", "run_in": "revPBE", "as_run": ["Our DFT code calculated the response to a field and the vibrations at Γ by perturbation theory in revPBE, for the relaxed crystal."], "by_quantity": ["birefringence: revPBE, of the electrons alone, at long wavelengths; in size", "refractive index: revPBE, of the electrons alone, at long wavelengths"], "in_general": "Perturbation theory gives the electronic permittivity and, except in most magnets, the Born charges. Where it can't take the ground state's functional, another stands in. Harmonic vibrations give the ions' part. Against measurements, r²SCAN's electronic permittivity was typically 5% off (HSE06's 2%), at worst 31% high or 66% low, and the top frequency 3%. Across 120 crystals, r²SCAN's static permittivity was typically 4% off below 20, and 21% above. Our DFT code gives the electrons' response and force constants. A repeat uses VASP. Our own scripts take slopes where runs give only forces or Berry phases, impose symmetry and sum rules, find the modes, and apply Gonze and Lee's formulas."}, "notes": ["Our DFT code calculated the response to a field and the vibrations at Γ by perturbation theory in revPBE, for the relaxed crystal."], "structure": {"origin_choice": 2, "cell": {"a": 6.744, "c": 5.839}, "sites": [["Sc", "4a", 0, 0.75, 0.125], ["P", "4b", 0, 0.25, 0.375], ["O", "16h", 0, 0.072, 0.2048]], "relaxed_in": "revPBE", "starting_structure": "a measured one from the Crystallography Open Database"}, "values": {"electronic_permittivity": 3.78, "static_permittivity": 13.5, "refractive_index": 1.944, "birefringence": 0.168, "lowest_optical_vibration_at_Γ_in_cm⁻¹": 130, "highest_vibration_at_Γ_without_the_longitudinal_shift_in_cm⁻¹": 1018, "highest_vibration_at_Γ_with_the_longitudinal_shift_in_cm⁻¹": 1136}, "notes_on_the_results": {"notes": ["Electronic permittivity ε∞, with the ions held: 3.56 in the plane of a and b and 4.22 along c, with a mean of 3.78. Well below the gap and above the vibrations, the mean gives a refractive index of 1.944, and the birefringence is 0.168, with the higher index for a field along c.", "Born charges in e, as means over directions: Sc +4.05, P +3.85 (principal values +3.35, +3.35 and +4.83), O −1.97 (principal values −3.01, −1.91 and −1.01).", "Static permittivity, with the ions free and the cell held: 12.7 in the plane of a and b and 15.0 along c, with a mean of 13.5. Of the 9.69 that the ions add to the mean, 5.26 comes from the vibration at 225 cm⁻¹ (kinetic energy 68% Sc and 24% O) and 3.19 from that at 298 cm⁻¹ (60% Sc and 40% O). The polar vibrations' mean frequency, weighted by what each adds and taken over inverse squares, is 261 cm⁻¹.", "Optical vibrations at Γ, without the longitudinal shift, run from 130 to 1018 cm⁻¹, and number 33. The lowest one's kinetic energy is 100% O, and the highest one's 61% O and 38% P. With the field that a long polar wave brings, the highest frequency in any direction is 1136 cm⁻¹, and that vibration's kinetic energy is 52% O and 47% P."]}, "run_times": {"this_calculation": ["Our DFT code, revPBE DFPT Γ-point phonons, permittivity and Born charges with their ground state (12 atoms, 4×4×4 k-mesh, further k-points of its own for the field's response): 19 s on 4 vCPUs (AMD EPYC)."]}}